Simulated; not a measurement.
{"reaction": "Mg(nPr)2 → Mg(nPr) + nPr", "what": "Loss of nPr from dipropylmagnesium as a radical, in the gas", "ligands": {"nPr": "propyl"}, "about": "Each species is calculated as one uncharged molecule in vacuum, in its lowest form found, whatever its form in a real solid, liquid or vapour. Molecules are chosen to fill series, and some have never been made.", "series": ["Loss of nPr from M(nPr)2 as a radical, in the gas", "Loss of X from MgX2 as a radical, in the gas", "Loss of nPr from Mg(nPr)Z as a radical, in the gas"], "method": {"program": "The DFT code, in Gaussian basis sets, with all electrons and scalar relativity (X2C).", "structures": "Shapes, conformers and spins were searched with the learned potential OrbMol-v2. The lowest few of each spin were then relaxed in PBE0-D3(BJ), which also gave the harmonic vibrations. That used x2c-TZVPPall on C and H, and the energies' basis on other atoms.", "energies": "Single points on those structures, each with a search for lower electronic states, in x2c-TZVPPall (quadruple zeta from K on) with added diffuse functions, and with no counterpoise correction. Open shells are unrestricted, and so is a singlet where that lowers it. Each species has the spin that is lowest in ωB97M-V, which is the main method. ωB97M(2) is a double hybrid.", "CCSD(T)": "On restricted Hartree–Fock orbitals, in x2c-TZVPPall, plus MP2's change on going to x2c-QZVPPall with added diffuse functions. Hf to Hg instead have cc-pwCVTZ-PP and cc-pwCVQZ-PP, with core potentials. The valence is correlated, with any shells just under it, and the rest is frozen. It isn't extrapolated to a complete basis.", "thermal_terms": "An ideal gas at 1 bar, of rigid rotors with PBE0-D3(BJ)'s unscaled harmonic vibrations. The entropy of modes under about 100 cm⁻¹ is damped by Grimme's formula. Only one conformer counts, so entropies and free energies of floppy molecules are rough. All the methods share these terms, and the spin–orbit shift.", "charges_and_bond_orders": "Intrinsic charges and spin populations come from the DFT code's own form of intrinsic atomic orbitals, and bond orders are Wiberg–Mayer indices in similar orbitals.", "spin_orbit_coupling": "Only degenerate radicals' first-order lowering is counted, from their PBE0 orbitals, or for a free atom from the DFT code's built-in PBE atom."}, "check_against_measurements": "This reaction counts as unchecked, as the check had too few cases like it. On 36 measured main-group bond enthalpies (nearly all to H, halogens or alkyls, and none of them to Ga or In), ωB97M-V is off by a mean of 10 kJ/mol (3.1%), and passes the marks that were set beforehand.", "check_of_the_search": "Of 139 random reactions that were searched again, with 2.5 times the effort and other random starts, 0 of 263 species and 2 of 32 saddles came out over 4 kJ/mol lower. The largest fall in a barrier was 41 kJ/mol (13%). The reaction enthalpies moved by a mean of 0.1 kJ/mol (0.04%). That leaves out 1 whose repeat hadn't ended.", "products_less_reactants": {"enthalpy_at_298_K_kJ_per_mol": {"ωB97M-V": 245.0, "PBE0-D3(BJ)": 220.2, "r²SCAN-D4": 209.4, "ωB97M(2)": 239.9, "CCSD(T)": 243.0}, "agreement": "The 5 values agree on its sign. They span 36 kJ/mol, or 15% of ωB97M-V's.", "its_parts_kJ_per_mol": {"ωB97M-V electronic energy": 254.6, "spin–orbit shift": 0.0, "PBE0-D3(BJ) zero-point energy": -11.1, "heating to 298 K": 1.5}, "PBE0-D3(BJ)_entropy_at_298_K_J_per_mol_K": 187, "ωB97M-V_Gibbs_energy_at_1_bar_kJ_per_mol": {"298 K": 189, "500 K": 149, "700 K": 108}, "D3(BJ)_dispersion's_part_of_PBE0's_value_kJ_per_mol": 6.9}, "the_broken_bond_in_PBE0-D3(BJ)": {"ligand": "nPr", "distances_Å": {"Mg–C": 2.107}, "bond_order": 0.48, "relaxed_force_constant_N_per_m": 148, "ligand's_intrinsic_charge_e": -0.67, "ligand's_Bader_charge_e": -0.77, "electronic_energy_to_part_the_unrelaxed_fragments_kJ_per_mol": 271, "their_relaxation_afterwards_kJ_per_mol": {"the rest": -1, "the ligand": -40}}, "ceilings_on_the_rate": {"method": "A rough ceiling, as no path was searched: the equilibrium constant, times the rate at which the two products would rejoin if every collision of hard spheres 5 Å across did so, and at most kT/h. A barrier to rejoining, a change of spin or the need to line up makes the real rate lower, perhaps by powers of ten. It's the forward rate alone, in the high-pressure limit, so a small molecule at a reactor's pressure can be far slower, and a surface far faster. The rates aren't checked against measurements, and an error of 10 kJ/mol changes one 8-fold at 300 °C. The methods share their entropies, whose error can be tenfold too, and isn't in the spread.", "200 °C": {"log10_of_the_rate_per_s": {"ωB97M-V": -7.2, "PBE0-D3(BJ)": -4.4, "r²SCAN-D4": -3.2, "ωB97M(2)": -6.6, "CCSD(T)": -6.9}, "spread_across_methods_in_powers_of_ten": 3.9, "in_ωB97M-V": {"set_by": "the products' parting", "ΔH_kJ_per_mol": 244, "log10_of_the_prefactor_of_exp(−ΔH/RT)_per_s": 19.8}}, "300 °C": {"log10_of_the_rate_per_s": {"ωB97M-V": -2.4, "PBE0-D3(BJ)": -0.1, "r²SCAN-D4": 0.9, "ωB97M(2)": -1.9, "CCSD(T)": -2.2}, "spread_across_methods_in_powers_of_ten": 3.2, "in_ωB97M-V": {"set_by": "the products' parting", "ΔH_kJ_per_mol": 243, "log10_of_the_prefactor_of_exp(−ΔH/RT)_per_s": 19.8}}, "400 °C": {"log10_of_the_rate_per_s": {"ωB97M-V": 1.0, "PBE0-D3(BJ)": 2.9, "r²SCAN-D4": 3.7, "ωB97M(2)": 1.4, "CCSD(T)": 1.1}, "spread_across_methods_in_powers_of_ten": 2.8, "in_ωB97M-V": {"set_by": "the products' parting", "ΔH_kJ_per_mol": 242, "log10_of_the_prefactor_of_exp(−ΔH/RT)_per_s": 19.7}}}, "species": [{"species": "Mg(nPr)2", "name": "dipropylmagnesium", "formula": "C6H14Mg", "spin": "singlet", "starts_relaxed": {"by the learned potential": 32, "by DFT, until clearly higher": 3}, "in_PBE0-D3(BJ)": {"bonds_to_the_centre": [{"ligand": "nPr", "count": 2, "distances_Å": {"Mg–C": 2.107}, "bond_order": 0.48, "relaxed_force_constant_N_per_m": 148, "ligand's_intrinsic_charge_e": -0.67}], "angles_degrees": {"C–Mg–C": [176]}, "centre's_charge_e": {"intrinsic": 1.34, "Bader": 1.53}, "dipole_moment_D": 0.34, "highest_filled_level_eV": -5.85, "orbital_gap_eV": 5.33, "zero_point_energy_kJ_per_mol": 482.8, "entropy_at_298_K_J_per_mol_K": 425, "strongest_harmonic_infrared_bands_[cm⁻¹,km/mol]": [[577, 87], [3003, 216], [3060, 61], [3078, 150], [3111, 68]], "atoms_Å": "Mg 0.000 0.000 0.000; C 0.930 -2.716 1.624; C -0.533 -2.356 1.827; C -1.147 -1.657 0.614; H 1.058 -3.345 0.739; H 1.549 -1.820 1.478; H 1.349 -3.253 2.478; H -1.081 -3.274 2.077; H -0.619 -1.716 2.713; H -2.182 -1.367 0.826; H -1.211 -2.369 -0.220; C 2.078 1.724 1.896; C 2.455 1.724 0.423; C 1.240 1.627 -0.501; H 2.947 1.837 2.548; H 1.584 0.786 2.186; H 1.384 2.537 2.122; H 3.039 2.631 0.219; H 3.139 0.890 0.234; H 1.562 1.575 -1.547; H 0.652 2.551 -0.424"}}, {"species": "Mg(nPr)", "name": "propylmagnesium", "formula": "C3H7Mg", "spin": "doublet", "⟨S²⟩_in_ωB97M-V": 0.756, "starts_relaxed": {"by the learned potential": 24, "by DFT, until clearly higher": 2}, "in_PBE0-D3(BJ)": {"bonds_to_the_centre": [{"ligand": "nPr", "count": 1, "distances_Å": {"Mg–C": 2.148}, "bond_order": 0.54, "relaxed_force_constant_N_per_m": 113, "ligand's_intrinsic_charge_e": -0.66}], "centre's_charge_e": {"intrinsic": 0.66, "Bader": 0.69}, "centre's_intrinsic_spin_population": 0.66, "dipole_moment_D": 0.29, "highest_filled_level_eV": -4.59, "orbital_gap_eV": 2.62, "zero_point_energy_kJ_per_mol": 240.0, "entropy_at_298_K_J_per_mol_K": 325, "strongest_harmonic_infrared_bands_[cm⁻¹,km/mol]": [[1122, 40], [2988, 32], [3015, 71], [3085, 66], [3113, 37]], "atoms_Å": "Mg 0.000 0.000 0.000; C 0.099 1.623 -3.027; C 1.335 1.784 -2.158; C 1.619 0.565 -1.292; H -0.060 2.483 -3.681; H 0.178 0.733 -3.657; H -0.804 1.506 -2.415; H 2.191 2.000 -2.812; H 1.218 2.674 -1.531; H 1.830 -0.311 -1.917; H 2.499 0.720 -0.658"}}, {"species": "nPr", "name": "propyl radical", "formula": "C3H7", "smiles": "[CH2]CC", "spin": "doublet", "⟨S²⟩_in_ωB97M-V": 0.753}], "run_times": ["search over shapes, conformers and spins, with the learned potential OrbMol-v2, 3 runs (10 to 21 atoms): 22 to 84 s each on 4 vCPUs (AMD EPYC).", "PBE0-D3(BJ) relaxations and vibrations, in the DFT code (21 atoms): 230 s on 8 vCPUs (AMD EPYC).", "single points in four functionals, with PBE0's charges and bond orders, in the DFT code (21 atoms): 98 s on 8 vCPUs (AMD EPYC).", "PBE0-D3(BJ) relaxations and vibrations, in the DFT code, 2 runs (10 to 11 atoms): 15 to 114 s each on 4 vCPUs (AMD EPYC).", "single points in four functionals, with PBE0's charges and bond orders, in the DFT code, 2 runs (10 to 11 atoms): 35 to 85 s each on 4 vCPUs (AMD EPYC).", "CCSD(T) in a triple-zeta basis, and MP2 in a quadruple-zeta one, in the DFT code (21 atoms): 412 s on 16 vCPUs (AMD EPYC).", "CCSD(T) in a triple-zeta basis, and MP2 in a quadruple-zeta one, in the DFT code, 2 runs (10 to 11 atoms): 22 to 170 s each on 8 vCPUs (AMD EPYC).", "PBE0-D3(BJ) single points of the two unrelaxed fragments, in the DFT code (11 atoms): 9 s on 4 vCPUs (AMD EPYC)."]}